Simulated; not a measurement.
{"formula": "CuInF5", "space_group": "C2/c", "property": "Bader charges", "method": {"name": "r²SCAN+U (U = 3 eV on Cu), with Bader's analysis of the density", "program": "our DFT code", "known_error": "In our tests on over 100 crystals, our DFT code's and VASP's mean charges of an element differed by 0.01 e in the median, and by about 0.3 e at most, in perchlorates, where our DFT code's match a calculation with all the electrons."}, "notes": ["A Bader charge is not an oxidation state: in a salt it's usually smaller, and in an alloy it also counts how the atoms share the space.", "Our own script averages the atoms' charges, and gives any maximum of the density on a bond between two like atoms of a non-metal or metalloid to those atoms.", "The remaining notes are on the crystal's structure and ground state.", "In our tests on five chlorides and bromides, the gap in r²SCAN with a U was up to 1.5 eV too narrow. We have tested no fluoride, whose gap may be several eV too narrow.", "r²SCAN+U can choose the wrong magnetic order, or give one to a crystal that really has none."], "structure": {"cell": {"a": 8.38, "b": 6.92, "c": 6.944, "beta": 111.92}, "sites": [["Cu", "4a", 0, 0, 0], ["In", "4e", 0, 0.4434, 0.25], ["F", "4e", 0, 0.1229, 0.25], ["F", "8f", 0.0203, 0.3274, 0.9631], ["F", "8f", 0.2364, 0.0544, 0.6344]], "relaxed_in": "r²SCAN+U (U = 3 eV on Cu)", "starting_structure": "a calculated one from the Alexandria database"}, "values": {"mean_charges_e": {"Cu": 1.48, "In": 2.24, "F": -0.75}, "mean_basin_volumes_Å3": {"Cu": 9.6, "In": 10.8, "F": 14.5}}, "ground_state": {"method": "r²SCAN+U", "program": "our DFT code", "energy_above_hull_meV_per_atom": 30, "magnetic_order": "antiferromagnetic"}, "run_times": {"this_property": ["Our DFT code, r²SCAN+U single point with Bader charges (14 atoms, 243 k-points, spin-polarised): 41 s on 16 vCPUs (AMD EPYC)."]}}